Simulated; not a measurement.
{"formula": "Zr6In2C", "space_group": "P4/mmm", "property": "relaxed structure and formation energy", "method": {"name": "r²SCAN", "program": "dft", "known_error": "On alloys and other crystals with few anions or none in our tests, it missed measured formation enthalpies by 0.05 eV per atom and volumes by 1.5% on average. Its competing phases and elements may have used any of our builds. Put on one zero, their energies agreed within 0.13 meV per atom in nine of ten, but about one magnetic run in fifty ended in another state."}, "notes": ["A learned potential took the relaxation's first steps, and DFT finished it. No distortion of lower symmetry was looked for, except any that an order of spins or orbitals brings, so the crystal may be unstable against one.", "The hull is built from a list of measured and predicted phases of these elements, in the same method. Most of those were relaxed by a learned potential and then loosely by DFT, which in a few left the potential's cell as it was.", "In our tests the cohesive energies of 22 transition metals missed by 0.4 eV per atom on average, and a compound carries its elements' errors in proportion.", "The states at the Fermi level are averaged over about 0.1 eV.", "A label such as Zr1 counts that element's sites, in the structure's order.", "The formation energy is relative to ω-Zr (lower in r²SCAN than its usual form), tetragonal In and graphite.", "Our list of phases has no other structure of this formula, so none was compared."], "caution": "Some of these results are doubtful; see the notes after them.", "values": {"formation_energy_eV_per_atom": -0.473, "energy_above_hull_meV_per_atom": 39, "cohesive_energy_eV_per_atom": 5.65, "band_gap_eV": 0.0, "states_at_fermi_level_per_eV_per_atom": 0.75, "unenhanced_sommerfeld_coefficient_mJ_per_K2_per_mol_of_atoms": 1.77, "density_g_per_cm3": 7.07, "volume_Å3_per_atom": 20.58, "magnetic_order": "antiferromagnetic", "kind_of_order_is_decided_in_this_method": true, "net_moment_μB_per_formula_unit": 0.0, "dimensions_of_bonding": 3, "is_polar": false, "nearest_neighbours_Å": {"Zr–C": 2.28, "Zr–Zr": 3.13, "Zr–In": 3.19}, "neighbours": {"Zr1": "8 Zr (4 at 3.13 and 4 at 3.23 Å) and 4 In at 3.19 Å [cuboctahedron]", "Zr2": "2 C at 2.28 Å (180° apart), 4 In at 3.19 Å and 8 Zr (4 at 3.23 and 4 at 3.24 Å)", "Zr3": "1 C at 2.31 Å, 8 Zr (4 at 3.13 and 4 at 3.24 Å) and 4 In at 3.23 Å", "In": "12 Zr (8 at 3.19 and 4 at 3.23 Å) [cuboctahedron]", "C": "6 Zr (4 at 2.28 and 2 at 2.31 Å) [CZr₆ octahedron]"}, "lowest_mixture_of_other_formulas": [{"formula": "Zr3InC", "space_group": "Cmcm", "share_of_atoms": 0.556, "formation_energy_eV_per_atom": -0.683, "structure_is_from": "Alexandria"}, {"formula": "Zr3In", "space_group": "Pm-3m", "share_of_atoms": 0.444, "formation_energy_eV_per_atom": -0.298, "structure_is_from": "the Materials Project"}], "energy_above_that_mixture_meV_per_atom": 39}, "structure": {"cell": {"a": 4.562, "c": 8.9}, "sites": [["Zr", "2e", 0, 0.5, 0.5], ["Zr", "2f", 0, 0.5, 0], ["Zr", "2g", 0, 0, 0.2592], ["In", "2h", 0.5, 0.5, 0.2502], ["C", "1a", 0, 0, 0]], "relaxed_in": "r²SCAN", "before_relaxation": {"source": "a calculated one, made by putting other elements into a structure from the Materials Project or the Crystallography Open Database and relaxing it with the learned potential PET-OMat", "space_group": "P4/mmm", "cell": {"a": 4.557, "c": 8.947}, "sites": [["Zr", "2e", 0, 0.5, 0.5], ["Zr", "2f", 0, 0.5, 0], ["Zr", "2g", 0, 0, 0.2567], ["In", "2h", 0.5, 0.5, 0.2489], ["C", "1a", 0, 0, 0]]}}, "notes_on_the_results": {"notes": ["DFT often gives a metal weak moments that the real one lacks, so this one's may not be real."]}, "run_times": {"relaxation_and_ground_state": ["r²SCAN single point, 13 runs: from 7 s (9 atoms, 256 k-points, light settings) to 49 s (18 atoms, 98 k-points, spin-polarised, light settings) on 4 vCPUs (AMD EPYC), summing to 4.2 min.", "r²SCAN single point, 4 runs (spin-polarised): from 11 s (18 atoms, 100 k-points, light settings) to 26 s (36 atoms, 4×4×4 k-mesh, light settings) on 16 vCPUs (AMD EPYC), summing to 75 s.", "r²SCAN relaxation, 3 runs (9 atoms, spin-polarised): from 16 s (192 k-points, 5 steps) to 34 s (486 k-points, 4 steps) on 16 vCPUs (AMD EPYC), summing to 68 s.", "r²SCAN single point with band energies (9 atoms, 486 k-points, bands at 219 k-points, spin-polarised): 35 s on 16 vCPUs (AMD EPYC).", "Together these used 64 vCPU-minutes."]}}